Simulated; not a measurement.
{"formula": "GaP", "space_group": "P6_3mc", "property": "point defect", "of": {"defect": "Sn on Ga's site"}, "method": {"name": "HSE06 supercell at one k-point, with the atoms held where r²SCAN left them after a search in PBEsol, and corrected for its size", "program": "VASP 6.6.1, with our DFT code for the band gap and the permittivities, and pydefect 0.10.1 for the correction", "known_error": "Twenty donors' levels were 0.13 eV from measured ones on average, but the eight deeper than 0.1 eV were 0.3 off and the worst 1.2."}, "notes": ["Charges from +1 to −3 were calculated, in a supercell of 48 atoms whose images lie 10.0 Å apart. There, at one mean-value k-point, away from Γ, VASP relaxed 18 defect structures with PBEsol, and then, with r²SCAN, the best at each charge that the defect held. A relaxation stops, often at its first step in the second functional, once it is predicted to gain under 4 meV more in the first or 8 meV in the second, and that gain is counted. One that runs out of steps may have up to 50 meV left. The size correction (after Kumagai and Oba) uses a static permittivity of 10.9 to 11.6 by axis.", "Only the nearest neighbours are listed, so longer bonds may be left out.", "The remaining notes are on the crystal's structure and ground state.", "The gap in r²SCAN is typically 20 to 30% too narrow, by our tests."], "values": {"host_band_gap_eV": 2.17, "stable_charges": [1, -1], "further_charges_may_be_stable": true, "transition_levels": [{"charges": "+1/-1", "above_valence_band_eV": 2.04, "below_conduction_band_eV": 0.13}]}, "structure": {"cell": {"a": 3.844, "c": 6.334}, "sites": [["Ga", "2b", "1/3", "2/3", 0], ["P", "2b", "1/3", "2/3", 0.3739]], "relaxed_in": "r²SCAN", "starting_structure": "a calculated one from the Open Quantum Materials Database"}, "ground_state": {"method": "r²SCAN", "program": "our DFT code", "energy_above_hull_meV_per_atom": 10, "magnetic_order": "none"}, "notes_on_the_results": {"notes": ["VASP then ran HSE06 on three of the defect's structures and on the perfect cell, with the atoms held. Those are the states that were stable in r²SCAN or might become so, and the hybrid hasn't tested any other charge. The valence-band top is the perfect cell's highest level, moved by r²SCAN's step from its k-point to the true top, and the gap of 2.2 eV is HSE06's by our DFT code.", "As the Fermi level rises through the gap, the defect's charge goes from +1 to −1. (+1/−1) lies 2.04 eV above the valence-band top and 0.13 eV below the conduction-band bottom. It takes more than one electron at once, but there the charge 0 lies 0.04 eV higher, so near that a negative U isn't shown.", "Counting from the valence-band top, the study from r²SCAN's energies, in the same gap, has (+1/0) at 1.93 eV; (0/−1) at 2.00 eV.", "At a charge of +1, it has 4 P at 2.49 Å, where Ga had 4 P at 2.36 Å. At a charge of −1, it has 3 P at 2.62 Å, where Ga had 4 P at 2.36 Å (of which 1 P is now 3.20 Å away), and lies 0.4 Å off the site, and one P atom has moved 1.2 Å away from the defect's site.", "The remaining notes are on the crystal's structure and ground state.", "The crystal lies 10 meV per atom above another structure of this formula, a measured one (COD 9008846) in space group F-43m."]}, "run_times": {"this_property": ["Our DFT code, r²SCAN single point (4 atoms, 144 k-points): 5 s on 4 vCPUs (Intel Xeon Platinum 8375C).", "Our DFT code, HSE06 single point with band energies (4 atoms, 144 k-points, bands at 2 k-points): 13 s on 16 vCPUs (AMD EPYC).", "Our DFT code, r²SCAN single point with band energies (4 atoms, 320 k-points, bands at 4 k-points): 5 s on 4 vCPUs (AMD EPYC).", "Our DFT code, r²SCAN DFPT Γ-point phonons, permittivity and Born charges with their ground state (4 atoms, 245 k-points, 600-point k-mesh for the density and further k-points of its own for the field's response): 34 s on 4 vCPUs (AMD EPYC).", "pydefect, finite-size charge corrections, 22 runs: 2 to 3 s each on 4 vCPUs (AMD EPYC), summing to 51 s.", "Its runs, timed or not, include those on the perfect crystal, and the semilocal search for the defect's structures."]}}